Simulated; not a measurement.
{"formula": "CaCrTeO6", "space_group": "P-31c", "property": "phonon spectrum", "method": {"name": "harmonic phonons by finite displacements in r²SCAN", "program": "The DFT code for the forces and phonopy 4.13 for the interpolation, with our own scripts for the force constants and sums", "known_error": "In our tests of r²SCAN on magnetic insulators, mostly with a U, the highest optical frequency at Γ, without any longitudinal shift, was typically 1% from the measured one and at worst 35% (17 crystals), and the entropy, which lacks the spins' part, up to 22% too low (4)."}, "notes": ["The force constants are from frozen waves at 8 distinct wavevectors, on a superlattice that is at least 10 Å across.", "Its magnetic state has less symmetry than its space group, as has any distortion that comes with it, which can split modes, and where it makes two kinds of one named point, the softer is listed.", "The LO–TO splitting is from Born charges and ε∞ found by perturbation theory with PBEsol+U, on the crystal as relaxed in PBEsol+U, with a U of 2.8 eV on Cr, so the longitudinal modes and the highest frequency are less sure than the rest.", "The optical frequencies at Γ are without the shift of the longitudinal modes.", "The sums over the modes are given whether or not the crystal survives to each temperature, and leave out anharmonicity, thermal expansion and the spins' part.", "An instability between the calculated wavevectors could be missed, as could a weak one to a uniform strain.", "The Debye temperature is that of a Debye spectrum with the same mean frequency, and can lie far from the usual one, which rests on the sound waves.", "The dispersion's lines are in the reciprocal axes of the conventional cell, and run from Γ up to the wave that doubles the primitive cell. A point with * is interpolated, which is least sure for the lowest branches, and can make a real mode imaginary. At ζ = 0 the longitudinal modes have their shift for that direction. The moments make some equivalent directions unlike. Each line is only one of those, and its indices don't say which.", "The values leave out spin–orbit coupling.", "The remaining notes are on the crystal's structure and ground state.", "r²SCAN can choose the wrong magnetic order, or give one to a crystal that really has none."], "caution": "The crystal's structure or ground state is in some doubt; see the notes after the results.", "structure": {"cell": {"a": 5.083, "c": 10.082}, "sites": [["Ca", "2b", 0, 0, 0], ["Cr", "2c", "1/3", "2/3", 0.25], ["Te", "2d", "2/3", "1/3", 0.25], ["O", "12i", -0.0021, 0.373, 0.6444]], "relaxed_in": "r²SCAN", "starting_structure": "a calculated one from the Alexandria database"}, "values": {"has_imaginary_modes": false, "highest_frequency_cm-1": 744, "optical_frequencies_at_gamma_cm-1": [74, 74, 113, 151, 170, 171, 179, 188, 191, 195, 204, 217, 227, 239, 274, 284, 288, 308, 310, 317, 329, 336, 347, 374, 374, 382, 386, 433, 444, 485, 488, 495, 506, 507, 507, 557, 560, 566, 576, 610, 616, 646, 647, 651, 685, 687, 697, 697, 714, 716, 739], "highest_longitudinal_frequency_at_gamma_cm-1": 741, "frequencies_at_zone_boundary_cm-1": {"A": [48, 48, 51, 51, 78, 78, 164, 164, 181, 181, 185, 185, 213, 214, 228, 228, 246, 246, 303, 303, 313, 315, 322, 323, 342, 342, 375, 375, 384, 384, 439, 439, 487, 487, 504, 504, 507, 507, 559, 559, 571, 571, 613, 613, 646, 646, 684, 684, 697, 697, 714, 714, 739, 739], "M": [66, 68, 79, 122, 124, 154, 154, 170, 174, 183, 185, 203, 208, 209, 227, 230, 235, 249, 257, 279, 289, 307, 309, 315, 316, 319, 376, 378, 382, 400, 455, 464, 503, 505, 509, 510, 541, 542, 551, 556, 611, 613, 618, 619, 654, 657, 659, 663, 692, 692, 700, 702, 728, 737], "L": [72, 72, 97, 98, 136, 136, 169, 170, 176, 176, 189, 189, 215, 215, 223, 223, 243, 244, 269, 269, 300, 300, 311, 311, 317, 317, 377, 377, 391, 391, 459, 460, 505, 506, 508, 509, 542, 542, 554, 554, 606, 606, 622, 622, 651, 651, 666, 667, 691, 692, 702, 703, 731, 731]}, "dispersion_cm-1": {"(ζ, 0, 0)": {"ζ = 0": [0, 0, 0, 74, 74, 113, 154, 170, 171, 180, 188, 194, 202, 212, 218, 227, 239, 274, 284, 289, 308, 317, 323, 329, 347, 351, 374, 376, 382, 386, 444, 462, 488, 489, 505, 506, 507, 554, 557, 560, 575, 608, 616, 623, 646, 649, 662, 687, 694, 697, 701, 716, 723, 739], "ζ = 1/4*": [54, 74, 78, 96, 123, 137, 153, 164, 171, 174, 188, 193, 197, 213, 220, 234, 239, 247, 280, 287, 289, 305, 324, 326, 335, 340, 377, 386, 388, 395, 459, 473, 485, 488, 499, 502, 540, 551, 556, 572, 593, 610, 616, 624, 647, 651, 659, 684, 691, 693, 696, 712, 716, 731], "ζ = 1/2": [77, 82, 90, 118, 130, 146, 147, 167, 171, 190, 193, 199, 202, 216, 223, 243, 251, 252, 256, 280, 290, 306, 306, 310, 316, 322, 382, 385, 393, 404, 471, 483, 484, 490, 492, 496, 545, 546, 576, 582, 609, 614, 616, 625, 645, 653, 658, 662, 689, 692, 692, 707, 717, 730]}, "(ζ, ζ, 0)": {"ζ = 0": [0, 0, 0, 74, 74, 113, 154, 170, 171, 181, 188, 194, 202, 214, 217, 227, 239, 274, 284, 289, 308, 317, 329, 336, 339, 347, 374, 376, 382, 386, 444, 474, 485, 488, 506, 507, 507, 557, 558, 566, 575, 604, 616, 619, 646, 647, 658, 687, 697, 697, 704, 714, 716, 739], "ζ = 1/3*": [96, 102, 119, 130, 137, 145, 147, 154, 165, 165, 201, 206, 210, 216, 218, 223, 248, 250, 254, 266, 285, 293, 328, 333, 340, 341, 349, 349, 396, 406, 471, 477, 489, 490, 494, 499, 540, 541, 582, 585, 609, 612, 618, 622, 648, 648, 660, 662, 692, 695, 696, 700, 728, 728], "ζ = 1/2": [66, 68, 79, 122, 124, 154, 154, 170, 174, 183, 185, 203, 208, 209, 227, 230, 235, 249, 257, 279, 289, 307, 309, 315, 316, 319, 376, 378, 382, 400, 455, 464, 503, 505, 509, 510, 541, 542, 551, 556, 611, 613, 618, 619, 654, 657, 659, 663, 692, 692, 700, 702, 728, 737]}, "(0, 0, ζ)": {"ζ = 0": [0, 0, 0, 74, 74, 113, 152, 170, 171, 180, 188, 192, 204, 217, 227, 229, 239, 274, 284, 301, 308, 317, 325, 329, 336, 347, 374, 376, 382, 386, 433, 444, 485, 488, 506, 506, 507, 507, 557, 561, 566, 575, 611, 616, 646, 647, 681, 687, 697, 697, 714, 716, 729, 739], "ζ = 1/4*": [25, 26, 42, 67, 68, 103, 156, 168, 176, 181, 186, 190, 207, 219, 223, 233, 236, 262, 294, 303, 312, 317, 321, 328, 338, 345, 374, 376, 383, 385, 435, 443, 486, 488, 505, 506, 507, 507, 558, 561, 568, 574, 612, 615, 646, 647, 682, 686, 697, 697, 714, 715, 733, 740], "ζ = 1/2": [48, 48, 51, 51, 78, 78, 164, 164, 181, 181, 185, 185, 213, 214, 228, 228, 246, 246, 303, 303, 313, 315, 322, 323, 342, 342, 375, 375, 384, 384, 439, 439, 487, 487, 504, 504, 507, 507, 559, 559, 571, 571, 613, 613, 646, 646, 684, 684, 697, 697, 714, 714, 739, 739]}}, "density_of_states": {"bin_width_cm-1": 40, "percent_of_modes": [0, 3, 5, 6, 9, 8, 5, 7, 5, 6, 1, 3, 8, 5, 3, 6, 7, 9, 3]}, "mean_frequency_cm-1": 398, "mean_frequency_by_element_cm-1": {"Ca": 196, "Cr": 342, "Te": 246, "O": 466}, "debye_temperature_of_the_mean_frequency_K": 763, "widest_gap_cm-1": 25, "branch_groups": [{"branches": 30, "range_cm-1": [0, 408], "kinetic_energy_percent": {"O": 48, "Ca": 20, "Te": 17, "Cr": 15}}, {"branches": 24, "range_cm-1": [433, 744], "kinetic_energy_percent": {"O": 89}}], "zero_point_energy_meV_per_atom": 73.9, "vibrational_free_energy_meV_per_atom": {"50 K": 74, "100 K": 73, "200 K": 65, "298 K": 51, "600 K": -27, "1000 K": -185}, "vibrational_entropy_J_per_K_mol_atoms": {"50 K": 0.9, "100 K": 3.8, "200 K": 10.7, "298 K": 17.1, "600 K": 31.6, "1000 K": 43.6}, "isochoric_heat_capacity_J_per_K_mol_atoms": {"50 K": 2.2, "100 K": 6.6, "200 K": 13.7, "298 K": 18.1, "600 K": 22.8, "1000 K": 24.1}, "isochoric_specific_heat_at_298_K_J_per_g_K": 0.515, "mean_on_site_force_constant_N_per_m": {"Ca": 101, "Cr": 450, "Te": 723, "O": 238}, "rms_displacement_along_one_axis_at_298_K_Å": {"Ca": 0.085, "Cr": 0.069, "Te": 0.065, "O": 0.084}, "rms_displacement_along_one_axis_at_0_K_Å": {"Ca": 0.049, "Cr": 0.038, "Te": 0.03, "O": 0.055}, "rms_displacement_by_axis_at_298_K_Å": {"Ca": {"c": 0.076, "perpendicular to c": 0.09}, "Cr": {"c": 0.081, "perpendicular to c": 0.063}, "Te": {"c": 0.074, "perpendicular to c": 0.06}, "O": {"c": 0.088, "perpendicular to c": 0.082}}}, "ground_state": {"method": "r²SCAN", "program": "dft", "energy_above_hull_meV_per_atom": 17, "magnetic_order": "antiferromagnetic"}, "notes_on_the_results": {"notes": ["The zone's boundary is listed only where a wave doubles the cell. The softest mode there has 43% of its kinetic energy on Te, 31% on O and 17% on Cr, and moves the atoms mostly perpendicular to c.", "The forces are those of its calculated antiferromagnetic order at 0 K.", "The remaining notes are on the crystal's structure and ground state.", "In its magnetic order, a distortion strains the crystal by up to 1.7% and shifts atoms by up to 0.06 Å, which is averaged out in the structure that is given.", "Without a U, the gap in r²SCAN of a compound with moments on an open d shell can be several times too narrow."]}, "run_times": {"this_property": ["r²SCAN single point, 259 runs (spin-polarised): from 39 s (36 atoms, 128 k-points) to 3.6 min (72 atoms, 64 k-points) on 16 vCPUs, summing to 8.3 h.", "PBEsol+U single point, 3 runs (36 atoms, spin-polarised): from 13 s (24 k-points) to 57 s (112 k-points) on 16 vCPUs (AMD EPYC), summing to 84 s.", "PBEsol+U search for the lowest filling of the orbitals (36 atoms, 12 k-points, spin-polarised, light settings): 3.1 min on 4 vCPUs (AMD EPYC).", "PBEsol+U relaxation (36 atoms, 24 k-points, spin-polarised, 8 steps): 25 s on 16 vCPUs (AMD EPYC).", "PBEsol+U single point with band energies, 2 runs (36 atoms, 112 k-points, spin-polarised): 49 s (bands at 33 k-points) and 72 s (bands at 69 k-points) on 16 vCPUs (AMD EPYC).", "PBEsol+U DFPT permittivity and Born charges with their ground state (36 atoms, 54 k-points, further k-points of its own for the field's response, spin-polarised): 2.7 min on 16 vCPUs (AMD EPYC).", "phonopy, phonon spectrum and thermal properties from given force constants (18 atoms): 34 s on 4 vCPUs (Intel Xeon).", "phonopy, phonon density of states from given force constants (18 atoms): 16 s on 4 vCPUs (Intel Xeon).", "phonopy, phonon dispersion from given force constants (18 atoms): 1 s on 4 vCPUs (Intel Xeon).", "Together these used 134 vCPU-hours."]}}